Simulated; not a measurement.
{"formula": "Mn3NiPt4", "space_group": "I4/mmm", "property": "Bader charges", "method": {"name": "r²SCAN, with Bader's analysis of the density", "program": "our DFT code", "known_error": "In our tests on over 100 crystals, our DFT code's and VASP's mean charges of an element differed by 0.01 e in the median, and by about 0.3 e at most, in perchlorates, where our DFT code's match a calculation with all the electrons."}, "notes": ["Sites are numbered by element in the order of the structure's list, and are given only where an element's atoms differ by 0.05 e or more.", "A Bader charge is not an oxidation state: in a salt it's usually smaller, and in an alloy it also counts how the atoms share the space.", "Our own script averages the atoms' charges, and gives any maximum of the density on a bond between two like atoms of a non-metal or metalloid to those atoms.", "Electrons between the atoms, as in an electride, count as an atom's unless the density has a maximum there.", "The values leave out spin–orbit coupling.", "The remaining notes are on the crystal's structure and ground state.", "r²SCAN can give a metal moments that are too large, or that the real one lacks, and can choose the wrong order.", "r²SCAN's large moments on Mn made several metals' volumes over 5% too large in our tests."], "values": {"mean_charges_e": {"Mn": 0.97, "Ni": 0.33, "Pt": -0.81}, "charges_of_unlike_sites_e": {"Mn1": 1.03, "Mn2": 0.94}, "mean_basin_volumes_Å3": {"Mn": 10.0, "Ni": 10.8, "Pt": 18.3}}, "structure": {"cell": {"a": 3.935, "c": 14.744}, "sites": [["Mn", "2a", 0, 0, 0], ["Mn", "4e", 0, 0, 0.2506], ["Ni", "2b", 0, 0, 0.5], ["Pt", "8g", 0, 0.5, 0.1234]], "relaxed_in": "r²SCAN", "starting_structure": "a calculated one from the Alexandria database"}, "ground_state": {"method": "r²SCAN", "program": "our DFT code", "energy_above_hull_meV_per_atom": 0, "magnetic_order": "antiferromagnetic"}, "run_times": {"this_property": ["Our DFT code, r²SCAN single point with Bader charges (16 atoms, 392 k-points, spin-polarised): 71 s on 16 vCPUs (Intel Xeon)."]}}